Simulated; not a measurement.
{"formula": "CsLiDy2S4", "space_group": "Cmcm", "property": "relaxed structure and formation energy", "method": {"name": "r²SCAN+rVV10", "program": "our DFT code"}, "notes": ["A learned potential took the relaxation's first steps, and DFT finished it. No distortion of lower symmetry was looked for, except any that an order of spins or orbitals brings, so the crystal may be unstable against one.", "The hull is built from a list of measured and predicted phases of these elements, in the same method. Most of those were relaxed by a learned potential and then loosely by DFT, which in a few left the potential's cell as it was.", "A label such as S1 counts that element's sites, in the structure's order.", "Our list of phases has no other structure of this formula, so none was compared.", "Dy is calculated as trivalent, with its 4f electrons held in the core, so their moment and levels are left out. Its PAW file is pslibrary's, regenerated with an added f projector that was set by agreement with VASP.", "Holding 4f in the core leaves false steps in formation energy from one lanthanide to the next. The energy above the hull mostly cancels these steps. A frozen 4f shell overstates the lanthanides' contraction. In our r²SCAN tests against measured cells, insulators' volumes were typically 2% too large with Pr or Nd and 1 to 2% too small with Dy to Tm, against 0.5% too large with Y, La or Lu.", "The gap in r²SCAN+rVV10 is usually too narrow, but the 4f levels that are left out, above all Pr's and Tb's, can really lie inside a wide gap, and make the real one narrower still."], "values": {"formation_energy_eV_per_atom": -2.145, "energy_above_hull_meV_per_atom": 15, "band_gap_eV": 2.25, "gap_is_direct": false, "least_direct_gap_eV": 2.31, "density_g_per_cm3": 5.06, "volume_Å3_per_atom": 24.34, "magnetic_order_without_4f_moments": "none", "dimensions_of_bonding": 3, "is_polar": false, "nearest_neighbours_Å": {"Li–S": 2.34, "Dy–S": 2.71, "Cs–S": 3.35}, "neighbours": {"Cs": "8 S (2 at 3.35, 4 at 3.45 and 2 at 3.79 Å) and 2 Li at 3.63 Å [1 more S at 4.20 Å]", "Li": "4 S (2 at 2.34 and 2 at 2.36 Å) [LiS₄ tetrahedron, angles 104 to 123°]", "Dy": "6 S (3 at 2.71, 1 at 2.74 and 2 at 2.86 Å) [DyS₆ octahedron, angles 81 to 98°]", "S1": "4 Dy at 2.86 Å and 2 Cs at 3.79 Å", "S2": "2 Li at 2.34 Å (119° apart), 2 Dy at 2.74 Å and 2 Cs at 3.35 Å", "S3": "1 Li at 2.36 Å, 3 Dy at 2.71 Å and 2 Cs at 3.45 Å"}, "shortest_distances_of_other_pairs_Å": {"Li–Dy": 3.39}, "lowest_mixture_of_other_formulas": [{"formula": "CsDyS2", "space_group": "P6_3/mmc", "share_of_atoms": 0.5, "formation_energy_eV_per_atom": -2.181, "structure_is_from": "the Materials Project"}, {"formula": "LiDyS2", "space_group": "R-3m", "share_of_atoms": 0.5, "formation_energy_eV_per_atom": -2.14, "structure_is_from": "the Materials Project"}], "energy_above_that_mixture_meV_per_atom": 15}, "structure": {"cell": {"a": 4.042, "b": 13.744, "c": 14.023}, "sites": [["Cs", "4c", 0, 0.1047, 0.25], ["Li", "4c", 0, 0.8241, 0.25], ["Dy", "8f", 0, 0.3656, 0.0599], ["S", "4a", 0, 0, 0], ["S", "4c", 0, 0.4101, 0.25], ["S", "8f", 0, 0.2581, 0.6026]], "relaxed_in": "r²SCAN+rVV10", "before_relaxation": {"source": "a calculated one from the Alexandria database", "space_group": "Cmcm", "cell": {"a": 4.083, "b": 13.9, "c": 14.13}, "sites": [["Cs", "4c", 0, 0.1048, 0.25], ["Li", "4c", 0, 0.8252, 0.25], ["Dy", "8f", 0, 0.3655, 0.0599], ["S", "4a", 0, 0, 0], ["S", "4c", 0, 0.4103, 0.25], ["S", "8f", 0, 0.2567, 0.6018]]}}, "notes_on_the_results": {"notes": ["Through its 4 S, Li shares edges with 4 Dy, and corners with 2 Li (Li–S–Li 119°) and 2 Dy. Through its 6 S, Dy shares edges with 2 Li and 5 Dy, and corners with 1 Li and 3 Dy (Dy–S–Dy 154 to 180°). That count leaves out Cs.", "The formation energy is relative to bcc Cs, bcc Li, hcp Dy (taken without spin, though weak 5d moments would lower that metal by about 20 meV per atom in r²SCAN with 4f frozen) and orthorhombic S₈.", "No moments survive from a start with parallel spins.", "The band gap is indirect, from a point near k = (0, 1, 0.39) to the zone-boundary point k = (0, 1, 0). At their nearest, the two edges' k-points lie 0.17 Å⁻¹ apart. The least direct gap lies at a point near k = (0, 1, 0.33). Here k is in the reciprocal axes of the conventional cell."], "on_the_method": {"known_error": "On compounds with a large volume per atom in our tests, it missed measured formation enthalpies by 0.06 eV per atom and volumes by 1.7% on average. Its competing phases and elements may have used any of our builds. Put on one zero, their energies agreed within 0.13 meV per atom in nine of ten, but about one magnetic run in fifty ended in another state."}}, "run_times": {"relaxation_and_ground_state": ["The learned potential PET-OMat, first guess at the structure, which DFT may not use (16 atoms): 9 s on 4 vCPUs (Intel Xeon).", "Our DFT code, r²SCAN+rVV10 single point, 2 runs (16 atoms): 39 s (96 k-points) and 59 s (24 k-points, spin-polarised) on 4 vCPUs (Intel Xeon).", "Our DFT code, r²SCAN+rVV10 relaxation (16 atoms, 24 k-points, 5 steps): 12 s on 16 vCPUs (Intel Xeon).", "Our DFT code, r²SCAN+rVV10 single point with band energies, 2 runs (16 atoms, 24 k-points): 10 s (bands at 60 k-points) and 10 s (bands at 25 k-points) on 16 vCPUs (Intel Xeon).", "Our DFT code, r²SCAN+rVV10 single point with band energies (16 atoms, 24 k-points, bands at 9 k-points): 34 s on 4 vCPUs (Intel Xeon).", "Together these used 18 vCPU-minutes."]}}